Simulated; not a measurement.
{"subject": "Segregation of Cu to the coincidence interface of Ir(111) with Ta-terminated WC-type TaN(0001)", "series": ["Guests at the coincidence interface of Ir(111) with Ta-terminated WC-type TaN(0001), in which the guest changes", "Cu at the interfaces of Ir (fcc), in which the other material or the faces that meet changes"], "method": "Plane-wave PAW r²SCAN, at a cutoff of 570 eV, with no spin–orbit coupling, zero-point energy or entropy. The periodic cell has 187 sites and one guest for every 1.02 nm² of the interface, 10.9 Å from its images. Its size is fixed, and its second interface, whose atoms are held, is 13.4 Å away across the Ir. The learned potential PET-MAD proposed forms at the interface from 27 starts. r²SCAN relaxed 7 of those forms, mostly the likeliest to be lowest. The perfect crystal, in a cell of 108 sites, was searched likewise. The starts had the guest both on sites and in holes, and an atom that it replaces goes to the perfect crystal. A guest beside a vacancy wasn't tried, and a large one may lie lower there. Nor was it tried on the sites of the TaN or inside that, where it may lie lower. Relaxations ran to 0.015 eV/Å, looser than the program's default, on 4 k-points with a Gaussian smearing of 0.25 eV. Each energy is a single point on 25 k-points, at a smearing of 0.15 eV, with a search for lower electronic states, extrapolated to no smearing. In those the program solves a few k-points and interpolates to the rest, which isn't its default, and the search's trials take a coarser mesh. The other cells' meshes are about as dense. The other methods are such single points on r²SCAN's lowest structures, scaled to their own volume of Ir: PBEsol (480 eV, lengths × 0.9959) and RPBE (480 eV, lengths × 1.011). Neighbours are an element's atoms up to 1.25 times as far as its nearest. A segregation energy is a form's energy less that of the guest's lowest form in the perfect crystal, so a negative one means that the interface binds it. Whether the guest would dissolve or precipitate isn't tested.", "known_errors": "In our tests on 6 cases at interfaces, twice the area moved the lowest segregation energy by 0.04 eV on average (8% of the mean size, and at most 0.11 eV), and the change in the work of separation by 0.07 eV on average (8% of the mean size, and at most 0.18 eV). Harder searches on other potentials found a form over 0.05 eV lower, in the bulk or at the interface, in none of 20 random cases, and on the faces in 4 of 20. None of those tests had a compound wire or SiO2. ", "lab_check": "Too few measurements could be compared to pass or fail our segregation energies at interfaces. Against the only one, a loosely measured enthalpy at Al's interface with Al₂O₃, r²SCAN bound the guest too weakly, by 57% of the measured size.", "clean_interface": {"method": "r²SCAN", "surface_cells_of_wire_and_partner": [16, 13], "angle_between_their_shortest_lattice_vectors_deg": 13.9, "wire_strain_percent": 0, "partner_principal_strains_percent": [2.7, 2.7], "wire_thickness_A": 13.4, "partner_thickness_A": 10.9, "wire_atoms_in_a_full_layer": 16, "wire_atoms_added_at_the_interface": 0, "wires_outer_layers": [{"atoms": 16, "spacing_from_the_partners_first_layer_A": 2.27}], "pairs_across_the_interface": {"Ir-N": {"shortest_A": 3.61}, "Ir-Ta": {"shortest_A": 2.5, "within_3.73_A": {"pairs_per_nm2": 52.7, "mean_A": 3.01}}}, "work_of_separation_J_m2": 6.1, "work_of_parting_one_layer_within_the_wire_J_m2": 3.76, "found_by": "learned potentials' searches over translations and the number of the wire's atoms, with the lowest forms relaxed in r²SCAN. The orientation and termination were chosen, and the interface was kept sharp."}, "in_the_perfect_crystal": [{"form": "in place of Ir", "r²SCAN": {"site_without_the_guest": {"neighbours": "12 Ir at a mean 2.72 Å", "Voronoi_volume_A3": 14.2}, "guest_to_neighbours_A": {"Ir": [2.71, 2.71, 2.71, 2.71, 2.71, 2.72, 2.72, 2.72, 2.72, 2.72, 2.72, 2.72]}, "guest_Voronoi_volume_A3": 14.2, "largest_move_of_the_host_A": 0.02, "guest_Bader_charge_e": 0.39, "guest_Hirshfeld_moment_muB": 0.0}, "PBEsol": {"guest_Hirshfeld_moment_muB": 0.0}, "RPBE": {"guest_Hirshfeld_moment_muB": 0.0}}], "at_the_interface": [{"form": "in place of Ir, 3.4 Å from the plane", "such_places_per_nm2": 2.93, "r²SCAN": {"site_without_the_guest": {"neighbours": "12 Ir at a mean 2.73 Å", "Voronoi_volume_A3": 14.4}, "guest_to_neighbours_A": {"Ir": [2.66, 2.67, 2.69, 2.71, 2.73, 2.73, 2.73, 2.74, 2.74, 2.76, 2.82, 2.88]}, "guest_Voronoi_volume_A3": 14.5, "largest_move_of_the_host_A": 0.07, "guest_Bader_charge_e": 0.38, "guest_Hirshfeld_moment_muB": 0.0, "segregation_energy_eV": -0.28}, "PBEsol": {"guest_Hirshfeld_moment_muB": 0.0}, "RPBE": {"guest_Hirshfeld_moment_muB": 0.0}}, {"form": "in place of Ir, 3.5 Å from the plane (the tightest site)", "such_places_per_nm2": 2.93, "r²SCAN": {"site_without_the_guest": {"neighbours": "12 Ir at a mean 2.71 Å", "Voronoi_volume_A3": 14.1}, "guest_to_neighbours_A": {"Ir": [2.61, 2.62, 2.67, 2.68, 2.7, 2.7, 2.72, 2.73, 2.76, 2.77, 2.78, 2.79]}, "guest_Voronoi_volume_A3": 14.0, "largest_move_of_the_host_A": 0.07, "guest_Bader_charge_e": 0.37, "guest_Hirshfeld_moment_muB": 0.0, "segregation_energy_eV": -0.27}}, {"form": "in place of Ir, 3.4 Å from the plane", "such_places_per_nm2": 0.98, "r²SCAN": {"site_without_the_guest": {"neighbours": "12 Ir at a mean 2.73 Å", "Voronoi_volume_A3": 14.3}, "guest_to_neighbours_A": {"Ir": [2.7, 2.7, 2.7, 2.71, 2.71, 2.71, 2.72, 2.72, 2.72, 2.77, 2.77, 2.77]}, "guest_Voronoi_volume_A3": 14.3, "largest_move_of_the_host_A": 0.02, "guest_Bader_charge_e": 0.38, "guest_Hirshfeld_moment_muB": 0.0, "segregation_energy_eV": -0.22}}, {"form": "in place of Ir, 3.4 Å from the plane", "such_places_per_nm2": 2.93, "r²SCAN": {"site_without_the_guest": {"neighbours": "12 Ir at a mean 2.73 Å", "Voronoi_volume_A3": 14.4}, "guest_to_neighbours_A": {"Ir": [2.7, 2.7, 2.7, 2.71, 2.71, 2.72, 2.74, 2.74, 2.74, 2.77, 2.77, 2.81]}, "guest_Voronoi_volume_A3": 14.5, "largest_move_of_the_host_A": 0.06, "guest_Bader_charge_e": 0.38, "guest_Hirshfeld_moment_muB": 0.0, "segregation_energy_eV": -0.19}}, {"form": "in place of Ir, 3.4 Å from the plane", "such_places_per_nm2": 2.93, "r²SCAN": {"site_without_the_guest": {"neighbours": "12 Ir at a mean 2.74 Å", "Voronoi_volume_A3": 14.6}, "guest_to_neighbours_A": {"Ir": [2.69, 2.71, 2.73, 2.73, 2.73, 2.74, 2.74, 2.76, 2.77, 2.78, 2.82, 2.83]}, "guest_Voronoi_volume_A3": 14.7, "largest_move_of_the_host_A": 0.08, "guest_Bader_charge_e": 0.37, "guest_Hirshfeld_moment_muB": 0.0, "segregation_energy_eV": -0.16}}, {"form": "in place of Ir, 3.4 Å from the plane", "such_places_per_nm2": 2.93, "r²SCAN": {"site_without_the_guest": {"neighbours": "12 Ir at a mean 2.72 Å", "Voronoi_volume_A3": 14.3}, "guest_to_neighbours_A": {"Ir": [2.61, 2.63, 2.68, 2.68, 2.7, 2.71, 2.73, 2.73, 2.73, 2.78, 2.8, 2.91]}, "guest_Voronoi_volume_A3": 14.3, "largest_move_of_the_host_A": 0.13, "guest_Bader_charge_e": 0.37, "guest_Hirshfeld_moment_muB": 0.0, "segregation_energy_eV": -0.14}}, {"form": "in place of Ir, 1.2 Å from the plane (the roomiest site)", "such_places_per_nm2": 2.93, "r²SCAN": {"site_without_the_guest": {"neighbours": "2 Ta at a mean 2.80 Å and 9 Ir at a mean 2.74 Å", "Voronoi_volume_A3": 15.0}, "guest_to_neighbours_A": {"Ta": [2.6, 3.19, 3.25], "Ir": [2.6, 2.61, 2.64, 2.68, 2.71, 2.72, 2.75, 2.8, 2.87]}, "guest_Voronoi_volume_A3": 14.8, "largest_move_of_the_host_A": 0.13, "guest_Bader_charge_e": 0.16, "guest_Hirshfeld_moment_muB": 0.0, "segregation_energy_eV": -0.03}}], "lowest_form": {"segregation_energy_eV": {"r²SCAN": -0.28, "PBEsol": -0.26, "RPBE": -0.26}, "agreement": "The methods agree on the sign. In r²SCAN, PBEsol and RPBE the interface binds the guest. They span 0.02 eV, or 7% of the largest."}, "cohesion": {"method": "The cell is parted between its two materials by 13 Å of vacuum, with a dipole correction, and relaxed. The change in the work of separation is the guest's energy on the faces less that in its lowest form at the interface (Rice and Wang's measure), so a positive one strengthens it and a negative one embrittles it. This is ideal brittle parting, with no plasticity, and it matters only as far as the guest gathers there. r²SCAN relaxed 4 of the potential's forms on the faces. The two materials stay joined at the cell's second interface.", "lab_check": "This sort missed its lab check, of the sign of a guest's effect on adhesion. With the guest in the lowest form that counted on either face, r²SCAN (in some cases r²SCAN+rVV10) had the right sign in 12 of 13 cases where it lowers a measured adhesion, and in 6 of 11 where it raises one (3 of 11 before we found values on oxides' faces unsound, and stopped counting them). With the guest kept on the wire's face those were 9 of 13 and 9 of 11. Most of the measurements are loose, and a bare face can be far more reactive than a real one.", "doubts": ["Some of these results are doubtful; see the notes after them."], "with_the_guest_on_the_face_of_the_wire": {"form": "in place of Ir, in the outermost plane of the face of Ir", "r²SCAN": {"site_without_the_guest": {"neighbours": "9 Ir at a mean 2.71 Å"}, "guest_to_neighbours_A": {"Ir": [2.73, 2.73, 2.74, 2.74, 2.74, 2.74, 2.74, 2.75, 2.75]}, "largest_move_of_the_host_A": 0.03, "guest_Bader_charge_e": 0.32, "guest_Hirshfeld_moment_muB": 0.0, "change_in_work_function_eV": -0.02, "segregation_energy_eV": -0.42}, "PBEsol": {"guest_Hirshfeld_moment_muB": 0.0}, "RPBE": {"guest_Hirshfeld_moment_muB": 0.0}, "change_in_work_of_separation_eV_per_guest": {"r²SCAN": -0.14, "PBEsol": -0.19, "RPBE": -0.18}}, "with_the_guest_on_the_face_of_the_other_material": {"form": "added, 1.9 Å beyond the outermost plane of the face of TaN", "r²SCAN": {"guest_to_neighbours_A": {"Ta": [2.59, 2.59, 2.59], "N": [3.32]}, "largest_move_of_the_host_A": 0.05, "guest_Bader_charge_e": -0.45, "guest_Hirshfeld_moment_muB": 0.08, "change_in_work_function_eV": -0.31}, "PBEsol": {"guest_Hirshfeld_moment_muB": 0.0}, "RPBE": {"guest_Hirshfeld_moment_muB": 0.0}}, "notes_on_the_results": {"doubts": ["In r²SCAN, on the faces, the cell without the guest is magnetic, which may be an artefact.", "The clean Ir parts more easily within itself, so this isn't where the joint would break, and its own atoms may also gain by staying on the other face."]}}, "structure": {"about": "The lowest form at the interface, relaxed in r²SCAN, in Å, from the guest outwards. The interface is normal to z.", "cell": [[10.875, 0.0, 0.0], [-5.437, 9.418, 0.0], [-5.437, 3.139, 24.319]], "atoms": "Cu 0.00 0.00 0.00; Ir -1.30 2.32 0.04; Ir -1.31 0.76 -2.20; Ir 1.31 -0.69 2.24; Ir -2.71 -0.08 0.01; Ir 1.38 -2.35 0.01; Ir 0.05 -1.60 -2.21; Ir -1.32 -2.39 0.00; Ir 2.74 0.00 -0.07; Ir 1.40 0.76 -2.24; Ir 1.43 2.37 -0.01; Ir -1.36 -0.85 2.32; Ir 0.15 1.66 2.34; Ir -2.59 1.47 2.29; Ir 0.04 3.10 -2.19; Ir -2.66 -1.61 -2.20; Ir 2.82 1.60 2.10; Ir 0.04 -3.12 2.29; Ir 2.76 -1.60 -2.22; Ta -0.52 0.49 4.53; Ir -3.99 2.28 0.00; Ir 4.00 -0.81 2.14; Ir -2.66 3.10 -2.19; Ir -4.02 0.74 -2.22; Ir -1.30 -0.81 -4.40; Ir 0.05 4.68 0.04; Ir 0.05 1.53 -4.43; Ir -4.03 -2.42 -0.01; Ir -1.29 -3.96 -2.21; Ir 2.78 3.10 -2.23; Ir 1.43 -0.83 -4.43; Ir 4.08 -2.40 0.00; Ir -2.64 -3.20 2.30; Ir 1.43 -3.95 -2.20; Ir 4.13 0.75 -2.25; Ir -1.31 3.89 2.43; Ir 2.67 -3.21 2.32; Ir -4.13 -0.91 2.26; Ir 1.43 3.98 2.30; Ta 1.74 -1.71 4.51; Ta 2.37 1.15 4.53; Ta -1.31 -2.38 4.52; Ir -2.68 4.67 0.04; Ir -2.66 1.56 -4.43; Ir 0.06 -3.19 -4.40; Ir 2.76 1.53 -4.44; Ir 5.47 -0.09 -0.05; Ta -3.37 -0.11 4.53; Ta 0.31 3.35 4.56; Ta -2.58 2.77 4.56; Ir -3.98 3.74 2.33; Ir -5.37 1.43 2.12; Ir -4.02 -0.80 -4.42; Ir -1.30 3.89 -4.45; Ir -2.68 -3.18 -4.40; Ir 1.39 3.88 -4.44; N -0.03 -1.19 5.97; Ir 4.14 -0.83 -4.44; Ir 4.13 -3.97 -2.19; Ir 2.79 -3.19 -4.44; Ir 5.48 -1.63 -2.23; N 0.77 1.70 6.01; N -2.13 1.03 6.02; Ir -5.36 3.11 -2.23; Ta 4.69 -0.97 4.53; Ir 5.34 -3.15 2.32; Ir 0.09 -0.07 -6.63; N 2.92 -0.48 5.98; Ta -4.18 -3.16 4.53; N -2.96 -1.89 5.97; Ta 3.81 -3.85 4.57; Ir -6.70 2.33 -0.06; Ir -1.30 -2.39 -6.56; Ir -5.36 4.70 -0.01; Ir -2.65 0.02 -6.62; Ir -4.02 3.89 -4.43; Ir -5.39 1.55 -4.44; Ir -1.28 2.32 -6.67; Ir 1.41 2.29 -6.66; N 2.07 -3.36 6.01; Ir 1.45 -2.43 -6.62; Ir 2.80 -0.05 -6.66; N -1.30 3.90 6.04; Ta -5.51 2.11 4.53; Ta -0.46 0.51 7.40; Ir 5.49 -3.18 -4.43; N 1.60 4.61 6.02; Ta 1.64 -1.67 7.40; N -5.05 0.31 5.98; Ta -1.30 -2.38 7.39; Ta 2.47 1.23 7.40; Ir -6.63 3.85 2.25; N -4.23 3.21 6.01; Ir -4.04 2.33 -6.65; Ta -4.62 4.94 4.53; Ta -3.39 -0.20 7.40; Ir 0.00 -4.75 -6.62; Ir 4.10 2.31 -6.65; Ta 0.37 3.41 7.42; Ir 4.16 -2.37 -6.66; Ir 6.84 -3.98 -2.20; N 5.01 -2.63 6.02; Ta -2.56 2.69 7.42; Ir 5.50 0.00 -6.66; Ir 2.76 -4.76 -6.67; Ta 4.57 -0.93 7.40; N -0.04 -1.18 8.84; Ir 0.08 -1.71 -8.76; Ir -6.76 3.88 -4.43; Ir -1.19 0.75 -8.90; N 0.80 1.71 8.84; Ta -4.22 -3.10 7.41; Ir 1.44 0.58 -8.98; N -2.13 1.00 8.84; Ir -2.57 -1.53 -8.76; N 2.89 -0.46 8.84; Ir -8.06 4.68 0.01; Ta -5.49 1.97 7.40; Ta -1.71 5.59 7.42; Ir 0.03 3.14 -8.95; N -2.97 -1.89 8.84; Ir 2.86 -1.70 -8.95; N -7.19 2.45 5.98; N 2.05 -3.35 8.84; Ir -1.41 -3.91 -8.76; N -1.30 3.90 8.84; Ta -7.67 4.11 4.53; Ir 6.87 -2.33 -6.63; Ir 2.65 3.08 -8.95; Ir -2.62 3.12 -8.95; Ir -3.98 0.88 -8.95; Ir 5.48 -4.72 -6.67; Ir 1.36 -4.05 -8.90; Ir 4.14 0.75 -9.03; Ta -4.65 4.87 7.40; N -5.06 0.28 8.84; N -6.33 5.35 5.97; Ta -0.46 0.51 10.27; N -4.24 3.18 8.84; N 4.99 -2.61 8.84; Ta 1.64 -1.67 10.27; Ta -1.30 -2.38 10.27; Ir 4.12 -4.00 -8.95; Ta 2.46 1.23 10.28; Ir 5.63 -1.49 -8.98; Ta 0.37 3.40 10.26; Ta -3.39 -0.20 10.27; Ta -2.56 2.69 10.26; Ir -5.54 3.17 -8.98; Ta -0.08 -1.03 -11.17; Ta 0.81 1.79 -11.17; Ta -7.58 4.13 7.40; Ta -2.24 0.95 -11.17; Ta -4.22 -3.10 10.27; Ir 8.16 -4.75 -6.62; Ta 2.86 -0.37 -11.20; N -7.16 2.44 8.84; N -0.04 -1.19 11.70; Ta -1.71 5.59 10.26; Ta 2.06 -3.24 -11.17; N 0.76 1.70 11.67; Ta -5.49 1.97 10.28; Ir 6.80 -3.86 -8.90; N -2.13 1.03 11.66; Ta -0.74 -4.12 -11.17; Ta 3.80 2.42 -11.20; N 2.91 -0.48 11.70; Ta -6.31 -0.93 10.28; N -6.33 5.34 8.84; N -2.97 -1.89 11.70; Ta -4.65 4.86 10.27; Ta -4.18 3.11 -11.17; N -1.30 3.89 11.64; Ta 4.90 -2.64 -11.17; Ta 5.75 0.21 -11.20; N -5.06 0.31 11.70; N -4.23 3.20 11.67; N 5.00 -2.64 11.67; Ta 4.14 -5.52 -11.19; Ta -7.59 4.13 10.27; N -3.37 6.05 11.66; N -9.25 4.62 8.84; Ta 7.79 -2.00 -11.17; N -7.20 2.43 11.70; Ta 7.15 -4.87 -11.17; N -6.33 5.34 11.70; N -9.28 4.60 11.66"}, "run_times": ["relaxations with the learned potential PET-MAD, which propose the guest's sites, 3 runs (108 to 187 atoms): 158 to 299 s each on 16 vCPUs (AMD EPYC, Intel Xeon).", "r²SCAN relaxation, 3 runs (108 to 109 atoms): 135 to 273 s each on 8 vCPUs (AMD EPYC).", "r²SCAN single point, with a search for lower electronic states, in the DFT code (108 atoms): 302 s on 16 vCPUs (AMD EPYC).", "r²SCAN single point, with a search for lower electronic states, in the DFT code, 2 runs (108 to 187 atoms): 42 to 296 s each on one H200.", "PBEsol stresses of the perfect crystal, for its lattice, in the DFT code (1 atoms): 5 s on 16 vCPUs (AMD EPYC).", "PBEsol single point, with a search for lower electronic states, in the DFT code (108 atoms): 203 s on 16 vCPUs (AMD EPYC).", "PBEsol single point, with a search for lower electronic states, in the DFT code, 3 runs (108 to 187 atoms): 21 to 55 s each on one H200.", "RPBE stresses of the perfect crystal, for its lattice, in the DFT code (1 atoms): 5 s on 16 vCPUs (AMD EPYC).", "RPBE single point, with a search for lower electronic states, in the DFT code (108 atoms): 273 s on 16 vCPUs (Intel Xeon).", "RPBE single point, with a search for lower electronic states, in the DFT code, 3 runs (108 to 187 atoms): 22 to 76 s each on one H200.", "r²SCAN relaxation, 9 runs (187 atoms): 369 to 2,102 s each on 16 vCPUs (AMD EPYC, Intel Xeon).", "r²SCAN single point, with a search for lower electronic states, in the DFT code (187 atoms): 1,683 s on 32 vCPUs (AMD EPYC).", "r²SCAN single point, with a search for lower electronic states, in the DFT code, 11 runs (187 to 188 atoms): 112 to 369 s each on one H100.", "PBEsol single point, with a search for lower electronic states, in the DFT code, 4 runs (187 to 188 atoms): 52 to 76 s each on one H100.", "RPBE single point, with a search for lower electronic states, in the DFT code, 4 runs (187 to 188 atoms): 57 to 108 s each on one H100.", "r²SCAN relaxation (187 atoms): 54 s on one H200.", "r²SCAN relaxation, 5 runs (187 to 188 atoms): 58 to 90 s each on one H100."]}